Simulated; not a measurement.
{"formula": "Cs3Cu2CdCl9", "space_group": "P-3m1", "property": "magnetic ground state among collinear orders", "method": {"name": "r²SCAN+rVV10", "program": "dft", "known_error": "On oxides and halides that come out as metals without a U in our tests, it told rightly whether a magnet has a net moment or is an antiferromagnet in 25 of 44, and gave moments to 32 of 38 that have no magnetic order. Its competing phases and elements may have used any of our builds. Put on one zero, their energies agreed within 0.13 meV per atom in nine of ten, but about one magnetic run in fifty ended in another state."}, "notes": ["The moments are spins alone, and a site's is that within a sphere whose radius is about 0.4 of its atom's shortest bond.", "A label such as Cl1 counts that element's sites, in the structure's order.", "Without a U, r²SCAN+rVV10 can turn an insulating oxide or halide with moments into a metal.", "r²SCAN+rVV10 can give a metal moments that are too large, or that the real one lacks, and can choose the wrong order."], "caution": "Some of these results are doubtful; see the notes after them.", "values": {"magnetic_order": "antiferromagnetic", "kind_of_order_is_decided_in_this_method": true, "net_moment_μB_per_formula_unit": 0.0, "site_moments_μB": {"Cu": [0.48, -0.48], "Cl1": [0.11, -0.11, 0.0], "Cl2": [0.06, -0.06, 0.03, -0.03]}, "list_of_orders": [{"order": "the ground state's order (spins opposed in 1/3 of the Cu–Cu pairs at 4.91 Å and 1/3 at 7.22 Å)", "energy_meV_per_magnetic_atom": -15.7}, {"order": "spins opposed in 1/3 of the Cu–Cu pairs at 4.91 Å and 2/3 at 7.22 Å", "energy_meV_per_magnetic_atom": -13.1}, {"order": "spins opposed in none of the Cu–Cu pairs at 4.91 Å and all at 7.22 Å", "energy_meV_per_magnetic_atom": -4.9}, {"order": "parallel spins", "energy_meV_per_magnetic_atom": 0}, {"order": "spins opposed in all of the Cu–Cu pairs at 4.91 Å and all at 7.22 Å (0.2 μB on Cu)", "energy_meV_per_magnetic_atom": 24}]}, "structure": {"cell": {"a": 7.073, "c": 8.679}, "sites": [["Cs", "1a", 0, 0, 0], ["Cs", "2d", "1/3", "2/3", 0.3345], ["Cu", "2d", "1/3", "2/3", 0.8449], ["Cd", "1b", 0, 0, 0.5], ["Cl", "3e", 0.5, 0, 0], ["Cl", "6i", 0.1726, 0.8274, 0.677]], "relaxed_in": "r²SCAN+rVV10", "starting_structure": "a calculated one from the Alexandria database"}, "ground_state": {"method": "r²SCAN+rVV10", "program": "dft", "energy_above_hull_meV_per_atom": 31}, "notes_on_the_results": {"notes": ["By their coarse meshes of k-points, the list's energies can be several meV off.", "Spins are opposed in 1/3 of the Cu–Cu pairs at 4.89 Å and in 2/3 at 7.07 Å. The spins form (100) layers 2.0 to 4.1 Å apart, two up and two down. The pairs that Cl bridges at over 140° are Cu–Cl–Cu at 4.89 Å (180°), 1/3 opposed.", "This is the lowest state found from nine collinear starts. The list's distances and energies, per Cu, are from rougher runs with fewer k-points, on the structure relaxed from parallel spins. With the two compared states relaxed and with the full k-points, this state lies 30 meV per Cu below parallel spins. The list leaves out further states, from +9.2 up.", "In its magnetic order, a distortion strains the crystal by up to 1.0% and shifts atoms by up to 0.06 Å, which is averaged out in the structure that is given. Before that averaging, Cu has 6 Cl at 2.36 to 2.49 Å."]}}